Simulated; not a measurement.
{"material": "NbGa₃ on Cd₂SeTe(001)", "family": "metallic compounds on III–V and II–VI semiconductors", "design": {"semiconductor": "Cd2SeTe", "face": "(001)", "contact": "NbGa3"}, "name": "NbGa₃ on Cd₂SeTe(001)", "semiconductor": "Cd2SeTe", "semiconductor_face": "(001)", "contact": "NbGa3", "contact_structure": "relaxed from COD 8107412", "contact_space_group": "I4/mmm", "spin": "none, so any magnetic order is left out", "terminating_element": null, "segregated_element": null, "method": "Periodic cells of alternating semiconductor and contact, each with two interfaces and its own orientation of the contact, which takes the strain. The learned potential PET-MAD chose each cell's endings and arrangement. Our DFT code then relaxed all but the semiconductor's middle in r²SCAN (PAW, 480 eV). A barrier joins r²SCAN's Fermi level to the bulk's HSE06 band edges through the electrostatic potential in that middle, with spin–orbit coupling in the valence edge. It and the interface energy are means of the cell's two interfaces. The interface energy is against the bulk semiconductor and the strained contact, whose strain energy is the learned potential's, at the chemical potentials given, which are in the middle of any range that is left free, and against the pure element for any added atoms. That with no reservoir has each cell at the potentials that favour it least, of those that the two crystals allow with the difference between the two mixed elements held as given. A relaxation has settled once its forces are under 0.12 eV/Å and the next step promises under 0.03 eV, or once they are under 0.35 eV/Å and two steps have gained under 0.03 eV.", "check_against_measurements": {"summary": "This method failed its comparison with measurements on such contacts. Against 47 published barriers of cleanly laid contacts on III–V crystals, nearly all pure metals and two on an antimony-covered face, it was 0.30 eV off (root mean square), and 0.19 eV too low on average. The difference between two contacts on one crystal was 0.22 eV off, which is worse than the 0.17 eV of predicting none, though the difference between two semiconductors under one metal did beat that. These compounds, the ordered alloys and interface energies are unchecked. So these values are this method's, and aren't known to be a real contact's.", "properties": {}}, "notes": ["every interface is clean and at 0 K; the search lets the outer 3 to 4 Å of each crystal mix, which for a reactive metal can take up most or all of the contact, as that may be only 11 Å thick", "the search is short and can miss the lowest arrangement, and the barriers have no image lowering or band bending", "the k-mesh is shifted to leave out the zone's centre, so states at a band's very edge aren't sampled; a negative barrier means that the Fermi level lies in the band, and its size is rough", "VASP supplied the band edges' small steps from the k-mesh to the true extrema, and the spin–orbit shift", "the two mixed elements' chemical potentials differ as the energies of formation of CdSe and CdTe do, or as nearly as the contact allows", "Cd₂SeTe is an ordered crystal, which stands for the alloy with equal parts", "a parent compound's calculated gap is 0.2 to 0.4 eV too narrow, so this crystal's is probably narrower than the real alloy's", "the comparison with measurements above has no II–VI crystal; in a separate one, electron barriers on ZnS, ZnTe and CdTe were nearly 0.4 eV too low"], "caution": "Some of these results are doubtful; see the notes after them.", "electron_barrier_eV": 0.05, "hole_barrier_eV": 1.04, "hse06_band_gap_eV": 1.1, "interface_energy_J_per_m2": 1.1, "interface_energy_with_no_reservoir_J_per_m2": 1.49, "values_are": "means over the cells", "cells_without_a_result": 0, "barrier_standard_error_eV": 0.08, "barrier_standard_error_is": "from the 0.14 eV by which such a contact's cells usually scatter", "chemical_potentials_against_the_elements_eV": {"Cd": -0.55, "Se": -0.95, "Te": -0.55, "Nb": -0.69, "Ga": -0.23}, "cells": [{"contact_face": "(101)", "contact_strains_percent": [-5.0, -5.3], "area_angstrom2": 81.0, "formula": "Cd32Ga65Nb20Se21Te16", "electron_barrier_eV": 0.0, "hole_barrier_eV": 1.09, "interface_energy_J_per_m2": 1.11, "rough_electron_barriers_at_the_semiconductors_upper_and_lower_faces_from_the_field_in_its_middle_eV": [0.18, -0.18], "depth_of_the_deepest_atom_whose_bonding_differs_from_the_bulks_angstrom": 4.6, "k_mesh": [4, 4, 1], "largest_force_eV_per_angstrom": 0.049, "relaxation_settled": true, "thickest_mixed_layer_angstrom": 0.0, "contact_atoms": 85, "contact_atoms_over_3.6_angstrom_from_the_semiconductors": 63, "structure_from_the_learned_potential": {"lattice_angstrom": [[0.0, 9.002, 0.0], [-9.0, -4.501, 0.0], [2.714, 4.334, 43.136]], "species": ["Nb", "Nb", "Nb", "Nb", "Nb", "Ga", "Ga", "Ga", "Ga", "Ga", "Ga", "Ga", "Ga", "Ga", "Ga", "Ga", "Ga", "Ga", "Ga", "Ga", "Se", "Se", "Se", "Se", "Se", "Cd", "Cd", "Cd", "Cd", "Te", "Te", "Te", "Te", "Cd", "Cd", "Cd", "Cd", "Se", "Se", "Se", "Se", "Cd", "Cd", "Cd", "Cd", "Te", "Te", "Te", "Te", "Cd", "Cd", "Cd", "Cd", "Se", "Se", "Se", "Se", "Cd", "Cd", "Cd", "Cd", "Te", "Te", "Te", "Te", "Cd", "Cd", "Cd", "Cd", "Se", "Se", "Se", "Se", "Cd", "Cd", "Cd", "Cd", "Te", "Te", "Te", "Te", "Cd", "Cd", "Cd", "Cd", "Se", "Se", "Se", "Se", "Ga", "Ga", "Ga", "Ga", "Ga", "Nb", "Nb", "Nb", "Nb", "Nb", "Ga", "Ga", "Ga", "Ga", "Ga", "Ga", "Ga", "Ga", "Ga", "Ga", "Ga", "Ga", "Ga", "Ga", "Ga", "Nb", "Nb", "Nb", "Nb", "Nb", "Ga", "Ga", "Ga", "Ga", "Ga", "Ga", "Ga", "Ga", "Ga", "Ga", "Ga", "Ga", "Ga", "Ga", "Ga", "Nb", "Nb", "Nb", "Nb", "Nb", "Ga", "Ga", "Ga", "Ga", "Ga", "Ga", "Ga", "Ga", "Ga", "Ga", "Ga", "Ga", "Ga", "Ga", "Ga"], "cartesian_positions_angstrom": [[-4.512, 3.798, -18.507], [-6.313, -0.698, -18.496], [-2.712, -0.698, -18.497], [-0.913, 3.813, -18.465], [-8.111, 3.813, -18.464], [-4.512, 1.189, -17.849], [-8.1, 1.2, -17.828], [-0.923, 1.2, -17.826], [-2.724, 5.701, -17.804], [-6.297, 5.701, -17.802], [-2.739, 2.816, -16.616], [-6.286, 2.816, -16.615], [-0.905, 7.327, -16.581], [-8.118, -1.674, -16.582], [-4.509, -1.697, -16.52], [-6.274, 0.445, -15.864], [-2.754, 0.445, -15.862], [-4.51, 4.881, -15.819], [-0.859, 4.946, -15.807], [-8.166, 4.948, -15.804], [-4.516, -0.343, -14.307], [-2.632, 4.528, -14.119], [-6.388, 4.531, -14.119], [-7.956, 0.045, -14.104], [-1.07, 0.042, -14.103], [-6.744, -2.112, -12.712], [-2.254, 6.876, -12.705], [-6.872, 2.211, -12.693], [-2.132, 2.215, -12.689], [-4.505, 2.168, -11.127], [-4.502, 6.748, -10.988], [-8.95, -2.208, -10.929], [-0.051, 6.794, -10.926], [-4.503, 4.424, -9.356], [-4.502, -0.0, -9.279], [-8.998, -4.46, -9.22], [-9.009, 0.039, -9.22], [-6.741, 0.007, -7.81], [-6.721, 4.494, -7.829], [-2.266, 0.008, -7.81], [-2.286, 4.493, -7.83], [-6.75, -2.25, -6.324], [-6.75, 2.25, -6.324], [-2.25, 6.751, -6.324], [-2.25, 2.25, -6.324], [-4.5, 6.751, -4.631], [-4.5, 2.25, -4.631], [-9.0, 2.25, -4.631], [-9.0, -2.25, -4.631], [-4.5, 0.0, -2.94], [-4.5, 4.501, -2.94], [0.0, 0.0, -2.94], [-9.0, 0.0, -2.94], [-6.75, 0.0, -1.47], [-6.75, 4.501, -1.47], [-2.25, 0.0, -1.47], [-2.25, 4.501, -1.47], [-6.75, -2.25, 0.0], [-6.75, 2.25, 0.0], [-2.25, 6.751, 0.0], [-2.25, 2.25, 0.0], [-4.5, 6.751, 1.693], [-4.5, 2.25, 1.693], [-9.0, 2.25, 1.693], [-9.0, -2.25, 1.693], [-4.5, 0.0, 3.384], [-4.5, 4.501, 3.384], [0.0, 0.0, 3.384], [-9.0, 0.0, 3.384], [-6.75, 0.0, 4.854], [-6.75, 4.501, 4.854], [-2.25, 0.0, 4.854], [-2.25, 4.501, 4.854], [-6.75, -2.25, 6.324], [-6.75, 2.25, 6.324], [-2.25, 6.751, 6.324], [-2.25, 2.25, 6.324], [-4.495, 6.766, 7.976], [-4.507, 2.264, 7.976], [-9.003, 2.432, 8.14], [-9.001, -2.63, 8.029], [-9.001, -0.143, 9.137], [-5.004, 0.032, 9.555], [-4.003, 4.534, 9.556], [-9.015, 3.737, 10.797], [-1.867, 4.335, 11.118], [-7.135, -0.165, 11.121], [-3.045, -0.136, 11.235], [-5.961, 4.36, 11.235], [-7.27, 1.772, 12.57], [-1.742, 6.265, 12.578], [-3.581, 1.773, 12.587], [-5.431, -2.732, 12.592], [-9.001, -2.979, 12.745], [-9.005, 3.452, 13.734], [-1.784, 3.443, 13.664], [-7.223, -1.058, 13.664], [-5.42, 3.436, 13.677], [-3.587, -1.064, 13.676], [-5.408, 0.832, 14.29], [-3.602, 5.332, 14.292], [-9.004, 0.828, 14.408], [-1.84, 0.851, 14.462], [-7.166, -3.651, 14.466], [-1.816, 7.163, 15.456], [-9.001, -1.843, 15.449], [-7.188, 2.661, 15.455], [-3.601, 2.68, 15.44], [-5.4, -1.821, 15.44], [-7.189, 0.12, 16.275], [-9.003, -4.378, 16.322], [-1.813, 4.621, 16.275], [-3.626, 0.123, 16.287], [-5.378, 4.624, 16.288], [-7.2, -2.477, 17.294], [-9.004, 2.021, 17.286], [-1.806, 2.024, 17.295], [-3.608, 6.526, 17.303], [-5.397, 2.026, 17.303], [-5.407, -0.57, 18.144], [-7.194, 3.924, 18.139], [-9.002, -0.572, 18.131], [-1.809, -0.577, 18.139], [-3.596, 3.93, 18.143], [-7.202, 1.288, 19.098], [-9.0, -3.217, 19.096], [-1.796, 5.787, 19.099], [-3.596, 1.286, 19.103], [-5.402, 5.788, 19.101], [-7.205, -1.313, 19.972], [-9.0, 3.187, 19.974], [-1.796, 3.186, 19.973], [-3.601, -1.314, 19.975], [-5.398, 3.187, 19.973], [-7.201, 5.083, 20.936], [-8.999, 0.581, 20.938], [-1.8, 0.58, 20.94], [-3.602, 5.082, 20.937], [-5.403, 0.582, 20.937], [-5.404, -2.014, 21.809], [-7.196, 2.487, 21.809], [-8.998, -2.016, 21.813], [-1.8, 6.987, 21.807], [-3.601, 2.485, 21.812], [-7.191, -0.145, 22.78], [-8.99, 4.359, 22.78], [-1.797, 4.347, 22.769], [-3.604, -0.14, 22.78], [-5.402, 4.356, 22.778], [-7.2, -2.728, 23.631], [-8.995, 1.772, 23.609], [-1.798, 1.763, 23.619], [-3.601, 6.273, 23.608], [-5.395, 1.772, 23.632]]}, "structure_relaxed_in_r2scan": {"lattice_angstrom": [[0.0, 9.002, 0.0], [-9.0, -4.501, 0.0], [2.705, 4.43, 43.066]], "species": ["Nb", "Nb", "Nb", "Nb", "Nb", "Ga", "Ga", "Ga", "Ga", "Ga", "Ga", "Ga", "Ga", "Ga", "Ga", "Ga", "Ga", "Ga", "Ga", "Ga", "Se", "Se", "Se", "Se", "Se", "Cd", "Cd", "Cd", "Cd", "Te", "Te", "Te", "Te", "Cd", "Cd", "Cd", "Cd", "Se", "Se", "Se", "Se", "Cd", "Cd", "Cd", "Cd", "Te", "Te", "Te", "Te", "Cd", "Cd", "Cd", "Cd", "Se", "Se", "Se", "Se", "Cd", "Cd", "Cd", "Cd", "Te", "Te", "Te", "Te", "Cd", "Cd", "Cd", "Cd", "Se", "Se", "Se", "Se", "Cd", "Cd", "Cd", "Cd", "Te", "Te", "Te", "Te", "Cd", "Cd", "Cd", "Cd", "Se", "Se", "Se", "Se", "Ga", "Ga", "Ga", "Ga", "Ga", "Nb", "Nb", "Nb", "Nb", "Nb", "Ga", "Ga", "Ga", "Ga", "Ga", "Ga", "Ga", "Ga", "Ga", "Ga", "Ga", "Ga", "Ga", "Ga", "Ga", "Nb", "Nb", "Nb", "Nb", "Nb", "Ga", "Ga", "Ga", "Ga", "Ga", "Ga", "Ga", "Ga", "Ga", "Ga", "Ga", "Ga", "Ga", "Ga", "Ga", "Nb", "Nb", "Nb", "Nb", "Nb", "Ga", "Ga", "Ga", "Ga", "Ga", "Ga", "Ga", "Ga", "Ga", "Ga", "Ga", "Ga", "Ga", "Ga", "Ga"], "cartesian_positions_angstrom": [[-4.505, 3.774, -18.471], [-6.311, -0.716, -18.473], [-2.707, -0.717, -18.475], [-0.912, 3.796, -18.418], [-8.101, 3.797, -18.424], [-4.51, 1.171, -17.825], [-8.1, 1.186, -17.798], [-0.922, 1.183, -17.801], [-2.726, 5.697, -17.777], [-6.295, 5.696, -17.779], [-2.748, 2.828, -16.573], [-6.282, 2.828, -16.577], [-0.914, 7.37, -16.527], [-8.115, -1.638, -16.527], [-4.518, -1.669, -16.508], [-6.29, 0.449, -15.86], [-2.744, 0.454, -15.855], [-4.51, 4.89, -15.852], [-0.894, 4.962, -15.82], [-8.125, 4.958, -15.82], [-4.519, -0.358, -14.283], [-2.655, 4.546, -14.097], [-6.364, 4.544, -14.098], [-7.978, 0.07, -14.08], [-1.049, 0.063, -14.087], [-6.72, -2.076, -12.738], [-2.294, 6.924, -12.734], [-6.876, 2.237, -12.688], [-2.142, 2.235, -12.694], [-4.508, 2.165, -11.094], [-4.509, 6.755, -10.945], [-8.943, -2.212, -10.923], [-0.07, 6.791, -10.918], [-4.504, 4.425, -9.344], [-4.504, 0.003, -9.254], [-8.994, -4.463, -9.225], [-9.012, 0.034, -9.226], [-6.748, 0.008, -7.789], [-6.722, 4.493, -7.809], [-2.26, 0.008, -7.79], [-2.284, 4.492, -7.81], [-6.75, -2.25, -6.324], [-6.75, 2.25, -6.324], [-2.25, 6.751, -6.324], [-2.25, 2.25, -6.324], [-4.5, 6.751, -4.631], [-4.5, 2.25, -4.631], [-9.0, 2.25, -4.631], [-9.0, -2.25, -4.631], [-4.5, 0.0, -2.94], [-4.5, 4.501, -2.94], [0.0, 0.0, -2.94], [-9.0, 0.0, -2.94], [-6.75, 0.0, -1.47], [-6.75, 4.501, -1.47], [-2.25, 0.0, -1.47], [-2.25, 4.501, -1.47], [-6.75, -2.25, 0.0], [-6.75, 2.25, 0.0], [-2.25, 6.751, 0.0], [-2.25, 2.25, 0.0], [-4.5, 6.751, 1.693], [-4.5, 2.25, 1.693], [-9.0, 2.25, 1.693], [-9.0, -2.25, 1.693], [-4.5, 0.0, 3.384], [-4.5, 4.501, 3.384], [0.0, 0.0, 3.384], [-9.0, 0.0, 3.384], [-6.75, 0.0, 4.854], [-6.75, 4.501, 4.854], [-2.25, 0.0, 4.854], [-2.25, 4.501, 4.854], [-6.75, -2.25, 6.324], [-6.75, 2.25, 6.324], [-2.25, 6.751, 6.324], [-2.25, 2.25, 6.324], [-4.496, 6.786, 7.976], [-4.504, 2.286, 7.973], [-9.002, 2.451, 8.136], [-9.0, -2.6, 8.037], [-9.003, -0.115, 9.162], [-4.996, 0.053, 9.572], [-4.004, 4.552, 9.573], [-9.009, 3.81, 10.817], [-1.864, 4.353, 11.158], [-7.138, -0.143, 11.155], [-3.064, -0.098, 11.28], [-5.946, 4.394, 11.271], [-7.265, 1.861, 12.491], [-1.74, 6.348, 12.509], [-3.629, 1.802, 12.587], [-5.376, -2.738, 12.62], [-9.003, -3.036, 12.752], [-9.003, 3.395, 13.78], [-1.751, 3.404, 13.669], [-7.248, -1.094, 13.656], [-5.437, 3.4, 13.742], [-3.568, -1.104, 13.744], [-5.409, 0.787, 14.322], [-3.58, 5.283, 14.332], [-8.993, 0.79, 14.481], [-1.83, 0.814, 14.463], [-7.169, -3.685, 14.468], [-1.818, 7.078, 15.463], [-8.996, -1.916, 15.447], [-7.182, 2.579, 15.465], [-3.587, 2.607, 15.428], [-5.41, -1.888, 15.43], [-7.183, 0.076, 16.31], [-9.002, -4.407, 16.335], [-1.816, 4.578, 16.311], [-3.621, 0.097, 16.315], [-5.38, 4.596, 16.313], [-7.194, -2.492, 17.321], [-9.001, 2.0, 17.303], [-1.8, 2.011, 17.323], [-3.609, 6.507, 17.317], [-5.389, 2.006, 17.317], [-5.401, -0.59, 18.133], [-7.195, 3.908, 18.128], [-8.999, -0.591, 18.121], [-1.807, -0.593, 18.125], [-3.599, 3.91, 18.133], [-7.202, 1.264, 19.089], [-9.002, -3.242, 19.092], [-1.801, 5.763, 19.091], [-3.596, 1.263, 19.1], [-5.402, 5.767, 19.098], [-7.205, -1.306, 19.969], [-9.004, 3.191, 19.969], [-1.798, 3.194, 19.974], [-3.6, -1.306, 19.976], [-5.399, 3.195, 19.97], [-7.202, 5.095, 20.918], [-8.999, 0.594, 20.922], [-1.8, 0.59, 20.925], [-3.606, 5.096, 20.92], [-5.404, 0.597, 20.919], [-5.406, -1.998, 21.76], [-7.199, 2.501, 21.756], [-8.997, -2.002, 21.764], [-1.8, 7.0, 21.769], [-3.606, 2.5, 21.762], [-7.19, -0.13, 22.744], [-8.992, 4.379, 22.748], [-1.803, 4.359, 22.727], [-3.608, -0.122, 22.746], [-5.415, 4.377, 22.747], [-7.206, -2.673, 23.614], [-8.994, 1.825, 23.58], [-1.803, 1.817, 23.594], [-3.612, 6.327, 23.582], [-5.402, 1.83, 23.612]]}}, {"contact_face": "(112)", "contact_strains_percent": [-1.7, -6.1], "area_angstrom2": 101.3, "formula": "Cd45Ga72Nb24Se25Te25", "electron_barrier_eV": 0.11, "hole_barrier_eV": 0.98, "interface_energy_J_per_m2": 1.05, "k_mesh": [4, 4, 1], "largest_force_eV_per_angstrom": 0.097, "relaxation_settled": true, "thickest_mixed_layer_angstrom": 0.0, "contact_atoms": 96, "contact_atoms_over_3.6_angstrom_from_the_semiconductors": 65, "structure_from_the_learned_potential": {"lattice_angstrom": [[-9.0, 4.501, 0.0], [-4.5, -9.002, 0.0], [1.033, -4.325, 44.824]], "species": ["Ga", "Ga", "Ga", "Ga", "Ga", "Ga", "Ga", "Ga", "Ga", "Ga", "Ga", "Ga", "Nb", "Nb", "Nb", "Nb", "Nb", "Nb", "Ga", "Ga", "Ga", "Ga", "Ga", "Nb", "Ga", "Nb", "Ga", "Ga", "Ga", "Ga", "Ga", "Ga", "Se", "Se", "Se", "Se", "Se", "Cd", "Cd", "Cd", "Cd", "Cd", "Te", "Te", "Te", "Te", "Te", "Cd", "Cd", "Cd", "Cd", "Cd", "Se", "Se", "Se", "Se", "Se", "Cd", "Cd", "Cd", "Cd", "Cd", "Te", "Te", "Te", "Te", "Te", "Cd", "Cd", "Cd", "Cd", "Cd", "Se", "Se", "Se", "Se", "Se", "Cd", "Cd", "Cd", "Cd", "Cd", "Te", "Te", "Te", "Te", "Te", "Cd", "Cd", "Cd", "Cd", "Cd", "Se", "Se", "Se", "Se", "Se", "Cd", "Cd", "Cd", "Cd", "Cd", "Te", "Te", "Te", "Te", "Te", "Cd", "Cd", "Cd", "Cd", "Cd", "Se", "Se", "Se", "Se", "Se", "Cd", "Cd", "Cd", "Cd", "Cd", "Te", "Te", "Te", "Te", "Te", "Ga", "Ga", "Ga", "Ga", "Ga", "Ga", "Ga", "Ga", "Ga", "Ga", "Nb", "Ga", "Nb", "Nb", "Ga", "Nb", "Nb", "Nb", "Nb", "Ga", "Nb", "Ga", "Ga", "Ga", "Ga", "Ga", "Ga", "Ga", "Ga", "Ga", "Ga", "Ga", "Ga", "Ga", "Ga", "Ga", "Ga", "Ga", "Ga", "Ga", "Ga", "Ga", "Ga", "Ga", "Nb", "Nb", "Nb", "Nb", "Ga", "Ga", "Ga", "Ga", "Ga", "Ga", "Ga", "Ga", "Ga", "Ga", "Ga", "Ga", "Nb", "Nb", "Nb", "Nb"], "cartesian_positions_angstrom": [[-12.523, -3.473, -18.691], [-5.766, -1.255, -18.657], [-5.291, -5.697, -18.701], [-10.311, 1.052, -18.561], [-8.674, -1.202, -18.659], [-3.035, -1.19, -18.632], [-8.1, -5.722, -18.579], [-6.47, -7.936, -18.623], [-7.567, 1.071, -18.622], [-9.78, -3.447, -18.603], [-4.172, -3.461, -18.595], [-10.938, -5.704, -18.545], [-4.794, 1.061, -18.638], [-11.512, -1.161, -18.583], [-7.019, -3.441, -18.543], [-9.282, 3.352, -18.563], [-4.853, -7.375, -16.517], [-7.03, -0.559, -16.472], [-11.082, -2.796, -16.392], [-7.679, -7.34, -16.314], [-4.218, -0.612, -16.302], [-5.371, -2.809, -16.315], [-8.74, 1.685, -16.304], [-2.581, -2.855, -16.314], [-6.463, -5.154, -16.286], [-9.284, -5.029, -16.217], [-9.808, -0.548, -16.192], [-12.187, -5.006, -16.157], [-5.974, 1.732, -15.993], [-8.322, -2.668, -15.996], [-3.866, -5.097, -15.952], [-1.607, -0.57, -15.691], [-7.448, -4.444, -14.085], [-11.204, -0.213, -14.074], [-6.186, -0.2, -13.962], [-10.877, -5.014, -13.994], [-5.17, -7.982, -13.968], [-2.237, -2.046, -13.295], [-11.505, -2.725, -12.677], [-6.849, -6.566, -12.481], [-6.836, -2.288, -12.431], [-6.808, 1.864, -12.407], [-4.336, -2.275, -11.163], [-9.229, 2.28, -11.136], [-9.194, -2.253, -10.981], [-4.521, -6.639, -10.789], [-4.524, 2.199, -10.798], [-9.037, 0.066, -9.352], [-9.034, 4.465, -9.313], [-4.489, -0.156, -9.27], [-9.008, -4.453, -9.222], [-4.41, -4.328, -9.214], [-11.293, -4.51, -7.809], [-11.199, 0.018, -7.763], [-6.722, -4.476, -7.817], [-6.782, -0.012, -7.856], [-2.257, -0.024, -7.794], [-6.75, 2.25, -6.324], [-11.251, -2.25, -6.324], [-6.75, -6.751, -6.324], [-6.75, -2.25, -6.324], [-2.25, -2.25, -6.324], [-4.5, 2.25, -4.631], [-9.0, -2.25, -4.631], [-4.5, -6.751, -4.631], [-4.5, -2.25, -4.631], [-9.0, 2.25, -4.631], [-9.0, -4.501, -2.94], [-9.0, 0.0, -2.94], [-4.5, -4.501, -2.94], [-4.5, 0.0, -2.94], [0.0, 0.0, -2.94], [-11.251, -4.501, -1.47], [-11.251, 0.0, -1.47], [-6.75, -4.501, -1.47], [-6.75, 0.0, -1.47], [-2.25, 0.0, -1.47], [-6.75, 2.25, 0.0], [-11.251, -2.25, 0.0], [-6.75, -6.751, 0.0], [-6.75, -2.25, 0.0], [-2.25, -2.25, 0.0], [-4.5, 2.25, 1.693], [-9.0, -2.25, 1.693], [-4.5, -6.751, 1.693], [-4.5, -2.25, 1.693], [-9.0, 2.25, 1.693], [-9.0, -4.501, 3.384], [-9.0, 0.0, 3.384], [-4.5, -4.501, 3.384], [-4.5, 0.0, 3.384], [0.0, 0.0, 3.384], [-11.251, -4.501, 4.854], [-11.251, 0.0, 4.854], [-6.75, -4.501, 4.854], [-6.75, 0.0, 4.854], [-2.25, 0.0, 4.854], [-6.75, 2.25, 6.324], [-11.251, -2.25, 6.324], [-6.75, -6.751, 6.324], [-6.75, -2.25, 6.324], [-2.25, -2.25, 6.324], [-4.506, 2.309, 8.023], [-9.005, -2.233, 8.002], [-4.498, -6.747, 8.006], [-4.493, -2.324, 8.007], [-9.002, 2.237, 8.082], [-4.494, -0.018, 9.577], [-9.028, -4.434, 9.729], [-13.484, -4.461, 9.722], [-4.444, -4.551, 9.751], [-9.043, -0.048, 9.762], [-6.694, -0.148, 11.111], [-2.305, 0.107, 11.117], [-6.74, -4.464, 11.183], [-11.245, -4.393, 11.252], [-11.264, -0.081, 11.316], [-6.811, 2.172, 12.35], [-2.108, -2.141, 12.484], [-7.039, -6.633, 12.671], [-6.472, -2.329, 12.76], [-11.306, -2.261, 12.998], [-8.909, 2.127, 14.209], [-4.848, -7.311, 14.281], [-8.759, -1.82, 14.352], [-4.841, 2.277, 14.352], [-4.118, -2.238, 14.465], [-4.503, -5.582, 16.388], [-6.848, 1.037, 16.411], [-8.868, -3.58, 16.419], [-2.142, -1.158, 16.499], [-8.387, 3.403, 16.697], [-3.797, 1.046, 16.717], [-9.631, 1.027, 16.793], [-5.203, -1.105, 16.866], [-11.656, -3.472, 16.82], [-10.818, -1.144, 16.912], [-10.088, -5.737, 17.012], [-6.216, -3.416, 16.963], [-5.586, -7.879, 17.031], [-3.436, -3.375, 17.072], [-7.269, -5.696, 16.972], [-7.944, -1.205, 17.089], [-7.938, 1.671, 19.162], [-3.435, -0.604, 19.187], [-10.173, -2.834, 19.237], [-5.145, 1.624, 19.112], [-5.687, -5.096, 19.283], [-0.646, -0.577, 19.165], [-3.993, -7.307, 19.16], [-1.773, -2.793, 19.204], [-8.545, -5.082, 19.241], [-6.315, -0.556, 19.256], [-7.44, -2.834, 19.261], [-2.932, -5.054, 19.26], [-11.437, -5.018, 19.188], [-9.229, -0.498, 19.247], [-4.737, -2.759, 19.251], [-6.932, -7.29, 19.232], [-8.622, -2.21, 21.559], [-6.345, 2.278, 21.486], [-4.121, -4.458, 21.556], [-1.848, 0.03, 21.506], [-9.748, -4.478, 21.544], [-7.503, 0.036, 21.544], [-5.229, -6.732, 21.526], [-2.993, -2.217, 21.533], [-6.947, -4.461, 21.535], [-4.675, 0.031, 21.482], [-11.434, -2.216, 21.507], [-9.176, 2.284, 21.486], [-10.31, 0.036, 21.63], [-12.543, -4.473, 21.601], [-5.817, -2.211, 21.636], [-8.049, -6.724, 21.612], [-8.686, 0.636, 23.895], [-10.94, -3.866, 23.899], [-4.185, -1.613, 23.899], [-6.426, -6.121, 23.879], [-9.816, -1.625, 23.905], [-7.552, 2.869, 23.848], [-5.323, -3.869, 23.897], [-3.057, 0.622, 23.881], [-7.029, -1.611, 23.945], [-9.272, -6.117, 23.912], [-2.513, -3.854, 23.915], [-4.773, -8.355, 23.916], [-1.371, -1.615, 23.832], [-3.612, -6.121, 23.832], [-5.856, 0.615, 23.82], [-8.136, -3.872, 23.868]]}, "structure_relaxed_in_r2scan": {"lattice_angstrom": [[-9.0, 4.501, 0.0], [-4.5, -9.002, 0.0], [1.073, -4.365, 44.833]], "species": ["Ga", "Ga", "Ga", "Ga", "Ga", "Ga", "Ga", "Ga", "Ga", "Ga", "Ga", "Ga", "Nb", "Nb", "Nb", "Nb", "Nb", "Nb", "Ga", "Ga", "Ga", "Ga", "Ga", "Nb", "Ga", "Nb", "Ga", "Ga", "Ga", "Ga", "Ga", "Ga", "Se", "Se", "Se", "Se", "Se", "Cd", "Cd", "Cd", "Cd", "Cd", "Te", "Te", "Te", "Te", "Te", "Cd", "Cd", "Cd", "Cd", "Cd", "Se", "Se", "Se", "Se", "Se", "Cd", "Cd", "Cd", "Cd", "Cd", "Te", "Te", "Te", "Te", "Te", "Cd", "Cd", "Cd", "Cd", "Cd", "Se", "Se", "Se", "Se", "Se", "Cd", "Cd", "Cd", "Cd", "Cd", "Te", "Te", "Te", "Te", "Te", "Cd", "Cd", "Cd", "Cd", "Cd", "Se", "Se", "Se", "Se", "Se", "Cd", "Cd", "Cd", "Cd", "Cd", "Te", "Te", "Te", "Te", "Te", "Cd", "Cd", "Cd", "Cd", "Cd", "Se", "Se", "Se", "Se", "Se", "Cd", "Cd", "Cd", "Cd", "Cd", "Te", "Te", "Te", "Te", "Te", "Ga", "Ga", "Ga", "Ga", "Ga", "Ga", "Ga", "Ga", "Ga", "Ga", "Nb", "Ga", "Nb", "Nb", "Ga", "Nb", "Nb", "Nb", "Nb", "Ga", "Nb", "Ga", "Ga", "Ga", "Ga", "Ga", "Ga", "Ga", "Ga", "Ga", "Ga", "Ga", "Ga", "Ga", "Ga", "Ga", "Ga", "Ga", "Ga", "Ga", "Ga", "Ga", "Ga", "Ga", "Nb", "Nb", "Nb", "Nb", "Ga", "Ga", "Ga", "Ga", "Ga", "Ga", "Ga", "Ga", "Ga", "Ga", "Ga", "Ga", "Nb", "Nb", "Nb", "Nb"], "cartesian_positions_angstrom": [[-12.549, -3.445, -18.66], [-5.829, -1.228, -18.649], [-5.29, -5.703, -18.671], [-10.314, 1.06, -18.527], [-8.682, -1.199, -18.609], [-3.049, -1.19, -18.623], [-8.092, -5.727, -18.543], [-6.49, -7.938, -18.592], [-7.57, 1.082, -18.606], [-9.784, -3.44, -18.591], [-4.197, -3.446, -18.578], [-10.935, -5.698, -18.506], [-4.79, 1.064, -18.655], [-11.504, -1.156, -18.59], [-7.015, -3.448, -18.574], [-9.276, 3.36, -18.534], [-4.864, -7.398, -16.494], [-7.036, -0.527, -16.462], [-11.061, -2.797, -16.363], [-7.68, -7.309, -16.255], [-4.244, -0.623, -16.353], [-5.421, -2.795, -16.264], [-8.743, 1.689, -16.28], [-2.602, -2.878, -16.316], [-6.446, -5.149, -16.292], [-9.277, -5.023, -16.219], [-9.804, -0.537, -16.155], [-12.158, -5.0, -16.174], [-5.869, 1.691, -15.972], [-8.293, -2.646, -15.877], [-3.851, -5.117, -15.909], [-1.63, -0.6, -15.741], [-7.407, -4.43, -14.055], [-11.172, -0.248, -14.031], [-6.076, -0.167, -13.916], [-10.913, -5.029, -13.985], [-5.2, -8.105, -13.929], [-2.259, -2.034, -13.32], [-11.55, -2.745, -12.67], [-6.856, -6.627, -12.51], [-6.793, -2.258, -12.422], [-6.812, 1.855, -12.397], [-4.308, -2.284, -11.119], [-9.23, 2.263, -11.116], [-9.182, -2.256, -10.994], [-4.542, -6.652, -10.764], [-4.52, 2.214, -10.79], [-9.035, 0.044, -9.344], [-9.023, 4.445, -9.3], [-4.479, -0.143, -9.258], [-8.996, -4.439, -9.217], [-4.406, -4.345, -9.191], [-11.279, -4.51, -7.799], [-11.189, 0.013, -7.746], [-6.719, -4.475, -7.799], [-6.778, -0.012, -7.846], [-2.245, -0.023, -7.778], [-6.75, 2.25, -6.324], [-11.251, -2.25, -6.324], [-6.75, -6.751, -6.324], [-6.75, -2.25, -6.324], [-2.25, -2.25, -6.324], [-4.5, 2.25, -4.631], [-9.0, -2.25, -4.631], [-4.5, -6.751, -4.631], [-4.5, -2.25, -4.631], [-9.0, 2.25, -4.631], [-9.0, -4.501, -2.94], [-9.0, 0.0, -2.94], [-4.5, -4.501, -2.94], [-4.5, 0.0, -2.94], [0.0, 0.0, -2.94], [-11.251, -4.501, -1.47], [-11.251, 0.0, -1.47], [-6.75, -4.501, -1.47], [-6.75, 0.0, -1.47], [-2.25, 0.0, -1.47], [-6.75, 2.25, 0.0], [-11.251, -2.25, 0.0], [-6.75, -6.751, 0.0], [-6.75, -2.25, 0.0], [-2.25, -2.25, 0.0], [-4.5, 2.25, 1.693], [-9.0, -2.25, 1.693], [-4.5, -6.751, 1.693], [-4.5, -2.25, 1.693], [-9.0, 2.25, 1.693], [-9.0, -4.501, 3.384], [-9.0, 0.0, 3.384], [-4.5, -4.501, 3.384], [-4.5, 0.0, 3.384], [0.0, 0.0, 3.384], [-11.251, -4.501, 4.854], [-11.251, 0.0, 4.854], [-6.75, -4.501, 4.854], [-6.75, 0.0, 4.854], [-2.25, 0.0, 4.854], [-6.75, 2.25, 6.324], [-11.251, -2.25, 6.324], [-6.75, -6.751, 6.324], [-6.75, -2.25, 6.324], [-2.25, -2.25, 6.324], [-4.506, 2.311, 8.023], [-9.007, -2.225, 7.998], [-4.499, -6.742, 8.002], [-4.492, -2.302, 7.99], [-9.001, 2.237, 8.068], [-4.51, -0.013, 9.594], [-9.053, -4.427, 9.736], [-13.48, -4.466, 9.718], [-4.433, -4.525, 9.732], [-9.053, -0.038, 9.771], [-6.709, -0.17, 11.108], [-2.3, 0.104, 11.092], [-6.732, -4.415, 11.13], [-11.264, -4.409, 11.238], [-11.272, -0.056, 11.298], [-6.74, 2.13, 12.379], [-2.147, -2.125, 12.512], [-6.941, -6.61, 12.582], [-6.543, -2.333, 12.799], [-11.32, -2.261, 12.97], [-8.9, 2.089, 14.158], [-4.834, -7.237, 14.285], [-8.832, -1.83, 14.378], [-4.728, 2.643, 14.224], [-4.184, -2.226, 14.452], [-4.501, -5.606, 16.446], [-6.879, 1.068, 16.438], [-8.912, -3.545, 16.477], [-2.155, -1.162, 16.571], [-8.428, 3.4, 16.622], [-3.768, 1.053, 16.356], [-9.614, 1.012, 16.747], [-5.184, -1.042, 16.88], [-11.749, -3.461, 16.825], [-10.798, -1.143, 16.95], [-10.133, -5.716, 17.002], [-6.181, -3.383, 16.938], [-5.633, -7.875, 17.06], [-3.433, -3.365, 17.06], [-7.348, -5.713, 17.034], [-7.945, -1.201, 17.128], [-7.966, 1.672, 19.205], [-3.458, -0.627, 19.24], [-10.173, -2.839, 19.234], [-5.148, 1.599, 19.046], [-5.706, -5.122, 19.304], [-0.657, -0.583, 19.171], [-4.015, -7.316, 19.17], [-1.772, -2.816, 19.193], [-8.578, -5.1, 19.252], [-6.314, -0.579, 19.261], [-7.428, -2.862, 19.242], [-2.936, -5.066, 19.262], [-11.47, -5.011, 19.153], [-9.215, -0.513, 19.247], [-4.727, -2.802, 19.227], [-6.981, -7.308, 19.214], [-8.596, -2.234, 21.567], [-6.318, 2.259, 21.479], [-4.105, -4.481, 21.582], [-1.832, 0.012, 21.534], [-9.734, -4.502, 21.572], [-7.483, 0.009, 21.58], [-5.216, -6.76, 21.54], [-2.977, -2.241, 21.548], [-6.95, -4.471, 21.556], [-4.696, 0.031, 21.51], [-11.442, -2.227, 21.516], [-9.182, 2.276, 21.517], [-10.281, 0.01, 21.612], [-12.52, -4.496, 21.594], [-5.789, -2.239, 21.622], [-8.026, -6.745, 21.618], [-8.676, 0.62, 23.91], [-10.929, -3.886, 23.914], [-4.176, -1.628, 23.907], [-6.425, -6.132, 23.881], [-9.801, -1.65, 23.904], [-7.546, 2.849, 23.841], [-5.31, -3.885, 23.903], [-3.05, 0.601, 23.893], [-6.984, -1.638, 23.972], [-9.241, -6.133, 23.929], [-2.479, -3.895, 23.919], [-4.751, -8.39, 23.917], [-1.366, -1.642, 23.871], [-3.604, -6.149, 23.866], [-5.849, 0.608, 23.868], [-8.129, -3.877, 23.891]]}}, {"contact_face": "(001)", "contact_strains_percent": [6.2, 6.2], "area_angstrom2": 81.0, "formula": "Cd31Ga55Nb15Se20Te17", "electron_barrier_eV": 0.04, "hole_barrier_eV": 1.06, "interface_energy_J_per_m2": 1.15, "rough_electron_barriers_at_the_semiconductors_upper_and_lower_faces_from_the_field_in_its_middle_eV": [-0.06, 0.14], "k_mesh": [4, 4, 1], "largest_force_eV_per_angstrom": 0.121, "relaxation_settled": true, "thickest_mixed_layer_angstrom": 0.0, "contact_atoms": 70, "contact_atoms_over_3.6_angstrom_from_the_semiconductors": 50, "structure_from_the_learned_potential": {"lattice_angstrom": [[9.0, 0.0, 0.0], [0.0, 9.002, 0.0], [0.858, -1.623, 41.805]], "species": ["Ga", "Ga", "Ga", "Ga", "Ga", "Nb", "Nb", "Nb", "Nb", "Nb", "Ga", "Ga", "Ga", "Ga", "Ga", "Ga", "Ga", "Ga", "Ga", "Ga", "Se", "Te", "Se", "Se", "Cd", "Cd", "Cd", "Te", "Te", "Te", "Te", "Cd", "Cd", "Cd", "Cd", "Se", "Se", "Se", "Se", "Cd", "Cd", "Cd", "Cd", "Te", "Te", "Te", "Te", "Cd", "Cd", "Cd", "Cd", "Se", "Se", "Se", "Se", "Cd", "Cd", "Cd", "Cd", "Te", "Te", "Te", "Te", "Cd", "Cd", "Cd", "Cd", "Se", "Se", "Se", "Se", "Cd", "Cd", "Cd", "Cd", "Te", "Te", "Te", "Te", "Cd", "Cd", "Cd", "Cd", "Se", "Se", "Se", "Se", "Se", "Ga", "Ga", "Ga", "Ga", "Ga", "Ga", "Ga", "Ga", "Ga", "Ga", "Nb", "Nb", "Nb", "Nb", "Nb", "Ga", "Ga", "Ga", "Ga", "Ga", "Ga", "Ga", "Ga", "Ga", "Ga", "Ga", "Ga", "Ga", "Ga", "Ga", "Nb", "Nb", "Nb", "Nb", "Nb", "Ga", "Ga", "Ga", "Ga", "Ga", "Ga", "Ga", "Ga", "Ga", "Ga", "Ga", "Ga", "Ga", "Ga", "Ga"], "cartesian_positions_angstrom": [[4.54, 2.068, -18.506], [6.361, 7.521, -18.106], [1.022, 0.255, -18.061], [8.057, 3.916, -18.08], [2.738, 5.621, -18.074], [1.727, 3.0, -17.998], [5.398, 4.794, -18.063], [3.704, 8.31, -17.996], [7.358, 1.174, -17.982], [9.03, 6.582, -17.739], [2.91, 1.259, -16.159], [4.609, 6.58, -15.988], [0.041, 2.096, -16.035], [1.988, 7.447, -16.007], [5.377, 0.481, -16.077], [7.068, 5.731, -15.976], [3.697, 3.707, -16.067], [6.174, 2.925, -16.155], [8.114, 8.459, -15.913], [0.952, 4.715, -15.953], [7.732, 3.774, -14.349], [1.351, 0.373, -14.117], [2.623, 4.809, -14.097], [6.508, 8.688, -13.962], [6.86, 1.908, -12.484], [2.243, 2.735, -12.439], [6.665, 6.884, -11.741], [0.273, 6.725, -11.141], [4.082, 6.735, -11.061], [4.554, 2.264, -10.943], [9.036, 2.274, -10.778], [4.478, 8.889, -9.294], [0.05, 8.837, -9.277], [4.495, 4.613, -9.277], [8.971, 4.675, -9.237], [6.757, 8.987, -7.848], [6.725, 4.52, -7.8], [2.262, -0.005, -7.778], [2.24, 4.5, -7.792], [6.75, 6.751, -6.324], [6.75, 2.25, -6.324], [2.25, 6.751, -6.324], [2.25, 2.25, -6.324], [0.0, 6.751, -4.631], [0.0, 2.25, -4.631], [4.5, 6.751, -4.631], [4.5, 2.25, -4.631], [0.0, 0.0, -2.94], [0.0, 4.501, -2.94], [4.5, 0.0, -2.94], [4.5, 4.501, -2.94], [6.75, 9.002, -1.47], [6.75, 4.501, -1.47], [2.25, 0.0, -1.47], [2.25, 4.501, -1.47], [6.75, 6.751, 0.0], [6.75, 2.25, 0.0], [2.25, 6.751, 0.0], [2.25, 2.25, 0.0], [0.0, 6.751, 1.693], [0.0, 2.25, 1.693], [4.5, 6.751, 1.693], [4.5, 2.25, 1.693], [0.0, 0.0, 3.384], [0.0, 4.501, 3.384], [4.5, 0.0, 3.384], [4.5, 4.501, 3.384], [6.75, 9.002, 4.854], [6.75, 4.501, 4.854], [2.25, 0.0, 4.854], [2.25, 4.501, 4.854], [6.75, 6.751, 6.324], [6.75, 2.25, 6.324], [2.25, 6.751, 6.324], [2.25, 2.25, 6.324], [-0.001, 6.744, 8.043], [0.0, 2.246, 8.046], [4.499, 6.74, 8.032], [4.499, 2.235, 8.085], [4.843, 4.498, 9.71], [4.165, 8.972, 9.716], [0.275, 4.53, 9.735], [8.741, 8.961, 9.732], [6.439, 0.032, 11.181], [2.573, 4.45, 11.185], [2.083, 8.215, 11.366], [6.92, 5.256, 11.357], [9.005, 2.241, 11.788], [6.374, 7.489, 13.134], [2.635, 6.015, 13.136], [5.287, 4.741, 13.289], [3.72, 8.774, 13.289], [7.193, 1.298, 13.366], [1.815, 3.197, 13.365], [8.054, 4.014, 13.427], [0.95, 0.487, 13.432], [4.504, 2.252, 13.213], [8.997, 6.747, 13.381], [4.509, 6.756, 14.995], [8.105, 8.48, 15.219], [0.91, 5.029, 15.21], [6.308, 3.088, 15.298], [2.696, 1.416, 15.306], [5.411, 0.433, 15.413], [3.595, 4.069, 15.429], [1.85, 7.69, 15.451], [7.161, 5.814, 15.454], [8.999, 2.249, 15.577], [2.665, 5.866, 17.413], [8.096, 4.084, 17.443], [4.491, 2.245, 17.47], [0.902, 0.425, 17.441], [6.298, 7.649, 17.41], [5.376, 4.923, 17.418], [1.814, 3.2, 17.44], [7.155, 1.314, 17.441], [3.617, 8.598, 17.432], [9.0, 6.746, 17.451], [5.398, 0.439, 19.566], [1.808, 7.654, 19.522], [7.2, 5.852, 19.518], [3.569, 4.078, 19.525], [-0.008, 2.272, 19.514], [4.495, 6.748, 19.5], [0.891, 4.966, 19.594], [6.286, 3.156, 19.537], [2.684, 1.363, 19.55], [8.108, 8.553, 19.538], [3.507, 8.494, 21.613], [9.028, 6.781, 21.675], [5.378, 4.962, 21.618], [1.75, 3.15, 21.675], [7.284, 1.411, 21.604], [6.347, 7.554, 21.606], [2.706, 5.836, 21.681], [8.073, 4.07, 21.661], [4.424, 2.354, 21.612], [0.89, 0.457, 21.647]]}, "structure_relaxed_in_r2scan": {"lattice_angstrom": [[9.0, 0.0, 0.0], [0.0, 9.002, 0.0], [0.809, -1.631, 41.968]], "species": ["Ga", "Ga", "Ga", "Ga", "Ga", "Nb", "Nb", "Nb", "Nb", "Nb", "Ga", "Ga", "Ga", "Ga", "Ga", "Ga", "Ga", "Ga", "Ga", "Ga", "Se", "Te", "Se", "Se", "Cd", "Cd", "Cd", "Te", "Te", "Te", "Te", "Cd", "Cd", "Cd", "Cd", "Se", "Se", "Se", "Se", "Cd", "Cd", "Cd", "Cd", "Te", "Te", "Te", "Te", "Cd", "Cd", "Cd", "Cd", "Se", "Se", "Se", "Se", "Cd", "Cd", "Cd", "Cd", "Te", "Te", "Te", "Te", "Cd", "Cd", "Cd", "Cd", "Se", "Se", "Se", "Se", "Cd", "Cd", "Cd", "Cd", "Te", "Te", "Te", "Te", "Cd", "Cd", "Cd", "Cd", "Se", "Se", "Se", "Se", "Se", "Ga", "Ga", "Ga", "Ga", "Ga", "Ga", "Ga", "Ga", "Ga", "Ga", "Nb", "Nb", "Nb", "Nb", "Nb", "Ga", "Ga", "Ga", "Ga", "Ga", "Ga", "Ga", "Ga", "Ga", "Ga", "Ga", "Ga", "Ga", "Ga", "Ga", "Nb", "Nb", "Nb", "Nb", "Nb", "Ga", "Ga", "Ga", "Ga", "Ga", "Ga", "Ga", "Ga", "Ga", "Ga", "Ga", "Ga", "Ga", "Ga", "Ga"], "cartesian_positions_angstrom": [[4.571, 2.11, -18.537], [6.368, 7.505, -18.097], [1.069, 0.258, -18.088], [8.087, 3.911, -18.102], [2.78, 5.694, -18.07], [1.786, 3.031, -18.012], [5.38, 4.788, -18.14], [3.788, 8.426, -18.16], [7.387, 1.139, -17.985], [9.044, 6.594, -17.75], [2.986, 1.264, -16.194], [4.577, 6.628, -15.944], [0.091, 2.084, -16.024], [2.14, 7.398, -16.017], [5.428, 0.449, -16.102], [6.991, 5.812, -15.978], [3.701, 3.757, -16.067], [6.171, 2.95, -16.19], [8.168, 8.445, -15.887], [0.955, 4.746, -15.92], [7.663, 3.854, -14.373], [1.445, 0.347, -14.16], [2.571, 4.659, -14.037], [6.575, 8.767, -13.946], [6.876, 1.979, -12.476], [2.224, 2.624, -12.409], [6.66, 6.921, -11.8], [0.266, 6.715, -11.11], [4.077, 6.742, -11.063], [4.561, 2.251, -10.912], [9.029, 2.256, -10.73], [4.49, 8.875, -9.281], [0.042, 8.817, -9.251], [4.484, 4.619, -9.279], [8.965, 4.669, -9.215], [6.756, 8.984, -7.818], [6.714, 4.519, -7.787], [2.268, -0.005, -7.767], [2.24, 4.5, -7.776], [6.75, 6.751, -6.324], [6.75, 2.25, -6.324], [2.25, 6.751, -6.324], [2.25, 2.25, -6.324], [0.0, 6.751, -4.631], [0.0, 2.25, -4.631], [4.5, 6.751, -4.631], [4.5, 2.25, -4.631], [0.0, 0.0, -2.94], [0.0, 4.501, -2.94], [4.5, 0.0, -2.94], [4.5, 4.501, -2.94], [6.75, 9.002, -1.47], [6.75, 4.501, -1.47], [2.25, 0.0, -1.47], [2.25, 4.501, -1.47], [6.75, 6.751, 0.0], [6.75, 2.25, 0.0], [2.25, 6.751, 0.0], [2.25, 2.25, 0.0], [0.0, 6.751, 1.693], [0.0, 2.25, 1.693], [4.5, 6.751, 1.693], [4.5, 2.25, 1.693], [0.0, 0.0, 3.384], [0.0, 4.501, 3.384], [4.5, 0.0, 3.384], [4.5, 4.501, 3.384], [6.75, 9.002, 4.854], [6.75, 4.501, 4.854], [2.25, 0.0, 4.854], [2.25, 4.501, 4.854], [6.75, 6.751, 6.324], [6.75, 2.25, 6.324], [2.25, 6.751, 6.324], [2.25, 2.25, 6.324], [0.004, 6.768, 8.028], [0.004, 2.23, 8.072], [4.513, 6.677, 7.959], [4.505, 2.235, 7.999], [4.618, 4.441, 9.697], [4.49, 8.963, 9.593], [0.1, 4.538, 9.744], [8.995, 8.952, 9.829], [6.634, -0.09, 11.206], [2.384, 4.589, 11.216], [2.43, 8.416, 11.094], [6.723, 4.976, 11.193], [9.043, 2.175, 11.946], [6.49, 7.375, 13.17], [2.488, 6.185, 13.14], [5.277, 4.698, 13.288], [3.596, 8.87, 13.25], [7.109, 1.261, 13.424], [1.849, 3.254, 13.406], [8.028, 4.071, 13.481], [0.887, 0.378, 13.558], [4.497, 2.266, 13.161], [8.974, 6.786, 13.329], [4.471, 6.756, 15.075], [8.064, 8.605, 15.515], [0.859, 4.926, 15.443], [6.302, 3.132, 15.454], [2.644, 1.366, 15.466], [5.342, 0.451, 15.371], [3.597, 4.045, 15.406], [1.758, 7.621, 15.545], [7.18, 5.884, 15.486], [8.978, 2.253, 15.508], [2.68, 5.813, 17.493], [8.117, 4.053, 17.55], [4.489, 2.253, 17.539], [0.854, 0.494, 17.572], [6.263, 7.72, 17.507], [5.4, 4.961, 17.492], [1.778, 3.175, 17.549], [7.17, 1.392, 17.56], [3.576, 8.569, 17.5], [8.966, 6.753, 17.575], [5.382, 0.461, 19.655], [1.805, 7.653, 19.657], [7.178, 5.856, 19.658], [3.558, 4.095, 19.66], [-0.015, 2.305, 19.717], [4.487, 6.758, 19.578], [0.878, 4.982, 19.686], [6.27, 3.177, 19.621], [2.678, 1.376, 19.603], [8.093, 8.58, 19.623], [3.532, 8.541, 21.712], [8.999, 6.777, 21.806], [5.372, 4.97, 21.738], [1.758, 3.171, 21.816], [7.228, 1.4, 21.726], [6.297, 7.589, 21.712], [2.704, 5.87, 21.791], [8.062, 4.075, 21.802], [4.429, 2.352, 21.728], [0.892, 0.466, 21.783]]}}], "notes_on_the_results": {"notes": ["in cells 1, 2 and 3 the two interfaces together are rich in the semiconductor's anions, as the search could choose among a face's endings and add atoms; a real contact with fewer to draw on could have another barrier", "at electron barriers under 0.14 eV the Fermi level is inside r²SCAN's own conduction band, whose electrons may hold the barrier up", "the search could add or remove atoms at the chemical potentials given, as if from a reservoir, and the interface energy includes what that gained; had the two crystals been their only source, with pure elements left over or the alloy's proportions shifted, the same cells would give 1.49 J/m², or less if those elements reacted in turn", "along (001) this ordered alloy is a stack of pure planes, and the search tried only three of each face's four endings, so which parent compound's layer meets the contact, and a surplus of up to a plane, may come from that limit or from only a slight preference"]}, "run_times": ["structure search with the learned potential PET-MAD, 4 runs (138 to 197 atoms): 951 to 2,035 s each on 16 vCPUs (AMD EPYC).", "r²SCAN relaxation in our DFT code, 2 runs (138 to 154 atoms): 377 to 1,121 s each on 16 vCPUs (AMD EPYC, Intel Xeon).", "r²SCAN single point in our DFT code (154 atoms): 703 s on 60 vCPUs (AMD EPYC).", "r²SCAN relaxation in our DFT code (191 atoms): 468 s on 60 vCPUs (Intel Xeon).", "r²SCAN single point in our DFT code, 2 runs (138 to 191 atoms): 197 to 871 s each on 60 vCPUs (AMD EPYC, Intel Xeon)."]}